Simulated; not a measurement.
{"formula": "NaAgMn2Cl6", "space_group": "R3", "property": "magnetic ordering temperature, exchange couplings and magnons", "method": {"name": "r²SCAN+U (U = 1.7 eV on Mn) fit to collinear orders' energies, with a classical Monte Carlo", "program": "The DFT code and UppASD 6.0.2", "known_error": "On oxides and fluorides with a U it was mostly too low, and came within a quarter of the measured ordering temperature for 7 of 9 in our first test but only 1 of 11 in a second, where it gave 0.1 to 2 times the measured one, and it was far too high for a ferromagnetic iodide."}, "notes": ["The couplings are from the energies of collinear orders, with the relaxed crystal held. 14 runs were made, in cells of up to 20 atoms. The k-meshes have 24 to 50 points.", "The Curie–Weiss temperature is much rougher than an ordering temperature, and can have the wrong sign where couplings compete.", "A coupling's neighbours are the number of such pairs that an atom of its first site has, on average.", "With the same couplings, quantum spins S would have mean-field and Curie–Weiss temperatures (S + 1)/S times as large as these classical ones.", "With a U the couplings and magnons may still be too strong. Classical spins order too low, which can hide that in the temperature.", "An element's sites are numbered as they come in the structure.", "The remaining notes are on the crystal's structure and ground state.", "In our tests on five chlorides and bromides, the gap in r²SCAN with a U was up to 1.5 eV too narrow.", "r²SCAN+U can choose the wrong magnetic order, or give one to a crystal that really has none."], "values": {"curie_temperature_K": 67, "mean_field_temperature_K": 95, "curie_weiss_temperature_K": -106, "model_keeps_the_order": true, "magnon_bandwidth_meV": 9.9, "mean_spins_with_what_they_induce_μB": {"Mn1": 5.0, "Mn2": 5.0}, "chief_couplings": [{"pair": "Mn1–Mn2", "distance_Å": 4.81, "neighbours": 3, "spins": "opposed", "J_meV": -4.75}, {"pair": "Mn1–Mn2", "distance_Å": 4.89, "neighbours": 3, "spins": "opposed", "J_meV": -3.91}, {"pair": "Mn1–Mn1", "distance_Å": 6.69, "neighbours": 6, "spins": "parallel", "J_meV": -0.08}, {"pair": "Mn1–Mn1", "distance_Å": 7.02, "neighbours": 6, "spins": "parallel", "J_meV": -0.14}, {"pair": "Mn2–Mn2", "distance_Å": 6.69, "neighbours": 6, "spins": "parallel", "J_meV": -0.08}, {"pair": "Mn2–Mn2", "distance_Å": 7.02, "neighbours": 6, "spins": "parallel", "J_meV": -0.16}]}, "structure": {"cell": {"a": 6.692, "c": 17.576}, "sites": [["Na", "3a", 0, 0, 0], ["Ag", "3a", 0, 0, 0.4892], ["Mn", "3a", 0, 0, 0.205], ["Mn", "3a", 0, 0, 0.7015], ["Cl", "9b", 0.048, 0.3415, 0.7796], ["Cl", "9b", 0.0501, 0.7076, 0.2791]], "relaxed_in": "r²SCAN+U (U = 1.7 eV on Mn)", "starting_structure": "a calculated one from the Alexandria database"}, "ground_state": {"method": "r²SCAN+U", "program": "dft", "energy_above_hull_meV_per_atom": 20, "magnetic_order": "ferrimagnetic"}, "notes_on_the_results": {"notes": ["They are fitted to E = −Σ J e·e over pairs of unit vectors, so a positive J favours parallel spins. There are 7 couplings, out to 8.2 Å, which take in those of longer bonds. Of the couplings, 1 is too small to tell from none, and taken as none. The fit misses the energies by 0.05 meV per spin, where those energies span 26 meV per spin.", "All of one atom's couplings add up to: Mn1 +24.7, Mn2 +24.5 meV. In such a sum each counts as positive where it favours this order. In the model, parallel spins lie 26 meV per spin above this order, with the structure held.", "In the model this order is stable against every small turn, so no spiral, canting or other order lies lower.", "The magnons are from linear spin-wave theory without anisotropy, and long waves travel at 4.3 km/s.", "The remaining notes are on the crystal's structure and ground state.", "Its opposed Mn moments are equal, as in an antiferromagnet, and it counts as ferrimagnetic only because no symmetry relates their sites."]}, "run_times": {"this_property": ["r²SCAN+U single point, 7 runs (spin-polarised): from 19 s (10 atoms, 50 k-points) to 42 s (20 atoms, 25 k-points) on 4 vCPUs (Intel Xeon), summing to 3.6 min.", "r²SCAN+U single point, 7 runs (20 atoms, 24 k-points, spin-polarised): 16 to 25 s each on 16 vCPUs (Intel Xeon), summing to 2.5 min.", "UppASD, classical Heisenberg Monte Carlo temperature scan with the model's ground state and spin waves (2 spins and 18 couplings per cell, supercells of some thousands of spins): 24 s on 16 vCPUs (AMD EPYC).", "Together these used 60 vCPU-minutes."]}}